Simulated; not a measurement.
{"formula": "CdIn2Po4", "space_group": "I-4", "property": "Bader charges", "method": {"name": "r²SCAN+rVV10, with Bader's analysis of the density", "program": "our DFT code", "known_error": "In our tests on over 100 crystals, our DFT code's and VASP's mean charges of an element differed by 0.01 e in the median, and by about 0.3 e at most, in perchlorates, where our DFT code's match a calculation with all the electrons."}, "notes": ["A Bader charge is not an oxidation state: in a salt it's usually smaller, and in an alloy it also counts how the atoms share the space.", "Our own script averages the atoms' charges, and gives any maximum of the density on a bond between two like atoms of a non-metal or metalloid to those atoms.", "The values leave out spin–orbit coupling.", "The remaining notes are on the crystal's structure and ground state.", "Nearly all the compounds of Po from which the hull is built are copies of like elements' compounds, so a missing competing phase is likelier than usual.", "Without spin–orbit coupling, the gap in r²SCAN+rVV10 of a compound of Pb, Bi or Po can be far wider than the real one, as it is in PbTe and Bi₂Te₃.", "With spin–orbit coupling a gap in r²SCAN+rVV10 is usually too narrow, so it needn't be nearer the real one than the gap without."], "values": {"mean_charges_e": {"Cd": 0.44, "In": 0.63, "Po": -0.42}, "mean_basin_volumes_Å3": {"Cd": 26.5, "In": 27.4, "Po": 45.9}}, "structure": {"cell": {"a": 6.429, "c": 12.808}, "sites": [["Cd", "2a", 0, 0, 0], ["In", "2b", 0, 0, 0.5], ["In", "2c", 0, 0.5, 0.25], ["Po", "8g", 0.2181, 0.279, 0.6399]], "relaxed_in": "r²SCAN+rVV10", "starting_structure": "a guess, made by putting other elements into another crystal's structure, with its cell estimated from like compounds, by learned potentials and a fit to DFT's volumes"}, "ground_state": {"method": "r²SCAN+rVV10", "program": "our DFT code", "energy_above_hull_meV_per_atom": 0, "magnetic_order": "none"}, "run_times": {"this_property": ["Our DFT code, r²SCAN+rVV10 single point with Bader charges (7 atoms, 128 k-points): 67 s on 4 vCPUs (Intel Xeon)."]}}